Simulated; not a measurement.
{"formula": "BaZnSi3O8", "space_group": "P-1", "property": "Seebeck coefficient against doping and temperature", "of": {"carriers": "electrons"}, "method": {"name": "Boltzmann equation at a constant relaxation time, on r²SCAN's bands with spin–orbit coupling", "program": "The DFT code and BoltzTraP2 26.3.1", "known_error": "In our only tests with gaps over 1 eV in r²SCAN, on three oxides and TiCoSb, whose gaps reach 2.2 eV, it fell short of all 14 measured coefficients, typically by a third."}, "notes": ["BoltzTraP2 interpolated the bands from 131 k-points that symmetry leaves distinct, and misses further points near the edges by about 1 meV.", "Each mass is that of one parabolic band with as many electrons and the same conductivity or Seebeck coefficient.", "The values without an axis are for grains of all orientations side by side. In so low a symmetry the axes are the conductivity's principal ones, which are found anew at each doping and temperature.", "While one sign of carrier conducts, the coefficient depends on how the relaxation time changes with energy, and not on its length. The second set of values has scattering in proportion to the density of states, which in doped crystals missed measurements by more, nearly always falling short, and sometimes had the wrong sign.", "The highest power factor is sought among the dopings of 10¹⁷ to 10²¹ per cm³ that give the coefficient the carriers' own sign, and leave the Fermi level within 0.5 eV of the gap.", "Doping only moves the Fermi level in the static crystal's bands, which is crude at 10²¹ per cm³. Phonon drag and polarons are left out, and whether the crystal can be so doped or so heated isn't calculated.", "The remaining notes are on the crystal's structure and ground state.", "The gap in r²SCAN is typically 20 to 30% too narrow, by our tests."], "caution": "Some of these results are doubtful; see the notes after them.", "structure": {"cell": {"a": 7.306, "b": 7.583, "c": 8.189, "alpha": 113.33, "beta": 103.96, "gamma": 102.53}, "sites": [["Ba", "2i", 0.1301, 0.2878, 0.2592], ["Zn", "2i", 0.2136, 0.8201, 0.2044], ["Si", "2i", 0.2491, 0.1846, 0.8364], ["Si", "2i", 0.3314, 0.5842, 0.8291], ["Si", "2i", 0.366, 0.8063, 0.5907], ["O", "2i", 0.0424, 0.1288, 0.8703], ["O", "2i", 0.1993, 0.6743, 0.9442], ["O", "2i", 0.2553, 0.6948, 0.3632], ["O", "2i", 0.2701, 0.3357, 0.7408], ["O", "2i", 0.2688, 0.9724, 0.6996], ["O", "2i", 0.29, 0.6122, 0.6365], ["O", "2i", 0.3942, 0.1037, 0.3266], ["O", "2i", 0.4261, 0.3061, 0.0499]], "relaxed_in": "r²SCAN", "starting_structure": "a guess, made by putting other elements into another crystal's structure, and relaxing or resizing it with learned potentials"}, "values": {"net_doping_per_cm3": [1e+18, 1e+19, 1e+20, 1e+21], "seebeck_coefficient_microvolt_per_K": {"300 K": [-398, -208, -66, null], "600 K": [-489, -293, -120, null], "900 K": [-542, -345, -162, null]}, "seebeck_coefficient_with_scattering_by_density_of_states_microvolt_per_K": {"300 K": [-349, -166, -43, null], "600 K": [-440, -247, -85, null], "900 K": [-493, -297, -120, null]}, "seebeck_coefficient_by_axis_microvolt_per_K": {"best conducting": {"300 K": [-398, -208, -66, null], "600 K": [-489, -294, -120, null], "900 K": [-542, -345, -162, null]}, "second": {"300 K": [-398, -208, -66, null], "600 K": [-488, -293, -120, null], "900 K": [-542, -346, -162, null]}, "third": {"300 K": [-398, -208, -66, null], "600 K": [-488, -293, -120, null], "900 K": [-541, -345, -161, null]}}, "conductivity_over_relaxation_time_1e18_per_ohm_m_s": {"300 K": [0.058, 0.58, 5.6, null], "600 K": [0.057, 0.57, 5.5, null], "900 K": [0.055, 0.55, 5.4, null]}, "conductivity_over_relaxation_time_by_axis_1e18_per_ohm_m_s": {"best conducting": {"300 K": [0.06, 0.6, 5.8, null], "600 K": [0.059, 0.59, 5.7, null], "900 K": [0.058, 0.57, 5.6, null]}, "second": {"300 K": [0.058, 0.58, 5.6, null], "600 K": [0.057, 0.56, 5.5, null], "900 K": [0.055, 0.55, 5.4, null]}, "third": {"300 K": [0.056, 0.56, 5.4, null], "600 K": [0.055, 0.55, 5.3, null], "900 K": [0.053, 0.53, 5.2, null]}}, "fermi_level_above_the_conduction_band_bottom_eV": {"300 K": [-0.05, 0.02, 0.16, null], "600 K": [-0.16, -0.04, 0.14, null], "900 K": [-0.29, -0.11, 0.12, null]}, "conductivity_mass_in_electron_masses": {"300 K": [0.48, 0.49, 0.5, null], "600 K": [0.5, 0.5, 0.51, null], "900 K": [0.51, 0.51, 0.52, null]}, "seebeck_mass_in_electron_masses": {"300 K": [0.48, 0.48, 0.49, null], "600 K": [0.48, 0.48, 0.49, null], "900 K": [0.49, 0.49, 0.49, null]}, "highest_power_factor_over_relaxation_time_1e10_W_per_m_K2_s": {"300 K": 2.9, "600 K": 8.0, "900 K": 14}, "doping_at_that_power_factor_per_cm3": {"300 K": 3e+19, "600 K": 8e+19, "900 K": 1e+20}, "seebeck_coefficient_at_that_power_factor_microvolt_per_K": {"300 K": -129, "600 K": -135, "900 K": -136}, "gap_of_these_bands_eV": 4.8}, "ground_state": {"method": "r²SCAN", "program": "dft", "energy_above_hull_meV_per_atom": 0, "magnetic_order": "none"}, "notes_on_the_results": {"notes": ["The bands have a gap of 4.80 eV, against a gap of 4.80 eV without spin–orbit coupling.", "Within 0.3 eV of their bottom, the conduction bands have minima at Γ (one valley).", "A null Seebeck coefficient at one doping is where the Fermi level would lie over 0.5 eV beyond the gap, which wasn't calculated."]}, "run_times": {"this_property": ["r²SCAN+SOC single point with band energies, 3 runs (26 atoms, 36 k-points): from 32 s (bands at 62 k-points) to 38 s (bands at 94 k-points) on 16 vCPUs, summing to 1.8 min.", "BoltzTraP2, band interpolation and Boltzmann transport (26 atoms, 14 bands, 131 irreducible k-points): 6 s on 4 vCPUs (Intel Xeon).", "BoltzTraP2, band interpolation and search for valleys (26 atoms, 14 bands, 131 irreducible k-points): 3 s on 4 vCPUs (Intel Xeon).", "Together these used 29 vCPU-minutes."]}}